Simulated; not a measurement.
{"formula": "BaNiF6", "space_group": "R-3m", "property": "surface energy and band edges", "of": {"face": "(0 1 -1 2)", "termination": "F, with 2 F at 1.03 Å beneath it as cut"}, "method": {"name": "r²SCAN+U (U = 2.4 eV on Ni) on a slab, with HSE06 for the band edges that are marked so", "program": "dft", "known_error": "In our tests on ten faces, ionisation energies were on average 0.4 eV off in HSE06 and 0.8 in r²SCAN, and up to 1.1 and 1.7 too low (MgO), and seven faces' affinities 0.3 and 0.4 eV off on average, and up to 0.9 and 1.2; the surface energy is untested. No slab in those tests had a U."}, "notes": ["The band edges are the crystal's own, and leave out the face's states in the gap.", "The cut isn't flat, but goes round some atoms.", "The cut breaks 22.7 Ba–F (2.80 to 2.81 Å) bonds per nm², for the two new faces together.", "With a U, the d or f electrons at a face may have several states, and no other was sought.", "The slab is bare and stoichiometric. A learned potential (PET-OMat) chose its cut and starting positions, from which r²SCAN+U relaxed it, with its middle held. A reconstruction may have been missed.", "The remaining notes are on the crystal's structure and ground state.", "In a compound of low-spin Fe, Co or Ni without moments, the gap in r²SCAN+U can be too wide as well as too narrow."], "caution": "Some of these results are doubtful; see the notes after them.", "structure": {"cell": {"a": 7.32, "c": 6.966}, "sites": [["Ba", "3a", 0, 0, 0], ["Ni", "3b", 0, 0, 0.5], ["F", "18h", 0.1126, 0.8874, 0.6518]], "relaxed_in": "r²SCAN+U (U = 2.4 eV on Ni)", "starting_structure": "a calculated one from the Materials Project", "slab": {"atoms": 48, "thickness_A": 18.3, "surface_cell": {"a": 4.82, "b": 7.32, "gamma": 90.0}}}, "values": {"surface_energy_J_per_m2": 0.58, "ionisation_energy_eV": 9.28, "electron_affinity_eV": 6.88, "ionisation_energy_hse06_eV": 10.49, "electron_affinity_hse06_eV": 6.42, "gap_at_face_eV": 1.58, "filled_surface_states_above_valence_top_eV": 0.65, "empty_surface_states_below_conduction_bottom_eV": 0.18, "tensile_surface_stress_averaged_over_directions_N_per_m": 1.0, "outer_atoms_move_out_from_slab_middle_A": {"F": -0.04}}, "ground_state": {"method": "r²SCAN+U", "program": "dft", "energy_above_hull_meV_per_atom": 0, "magnetic_order": "none"}, "notes_on_the_results": {"notes": ["The band edges in HSE06 rest on its gap for the crystal, of 4.07 eV. If this gap lies between the filled and the empty d levels of Ni, HSE06 may overstate it, since in pyrite it sets such levels over 1 eV farther apart than GW does (Zhang and Jiang, 2021, Front. Chem. 9, 747972).", "The remaining notes are on the crystal's structure and ground state.", "Learned potentials relaxed some other structures of this formula and put them higher, and DFT didn't calculate them, so one may still be lower."]}, "run_times": {"this_property": ["The learned potential PET-OMat, first guess at the structure, which DFT may not use (8 atoms): 7 s on 4 vCPUs (Intel Xeon).", "The learned potential PET-OMat, screening and relaxations of candidate slabs, 3 runs (at most 128 atoms): from 43 s (1 face) to 5.7 min (12 faces) on 16 vCPUs, summing to 8.0 min.", "r²SCAN+U relaxation in a fixed cell, 6 runs (cell with vacuum): from 12 s (24 atoms, 12 k-points, 5 steps) to 29 s (64 atoms, 9 k-points, 5 steps) on 16 vCPUs (AMD EPYC), summing to 2.2 min.", "r²SCAN+U single point, 7 runs: from 9 s (8 atoms, 108 k-points) to 44 s (40 atoms, 4 k-points, cell with vacuum) on 4 vCPUs (AMD EPYC), summing to 2.6 min.", "r²SCAN+U single point, 5 runs (cell with vacuum): from 10 s (32 atoms, 15 k-points) to 18 s (64 atoms, 9 k-points) on 16 vCPUs (AMD EPYC), summing to 75 s.", "r²SCAN+U single point with band energies, 3 runs (cell with vacuum): from 31 s (40 atoms, 20 k-points, bands at 29 k-points) to 34 s (64 atoms, 9 k-points, bands at 16 k-points) on 16 vCPUs (AMD EPYC), summing to 98 s.", "r²SCAN+U single point with band energies, 2 runs (8 atoms, bands at 1 k-point): 6 s (5×5×5 k-mesh) and 6 s (80 k-points) on 4 vCPUs (AMD EPYC).", "HSE06 single point with band energies (8 atoms, 5×5×5 k-mesh, bands at 1 k-point): 20 s on 16 vCPUs (AMD EPYC).", "HSE06 single point, 3 runs (cell with vacuum): from 1.7 min (24 atoms, 6 k-points) to 12 min (40 atoms, 4 k-points) on 16 vCPUs (AMD EPYC), summing to 18 min.", "Together these used 8.5 vCPU-hours.", "These runs were for 3 cuts of its faces together."]}}